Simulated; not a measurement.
{"formula": "LiCoO2", "space_group": "R-3m", "property": "the optical frequencies, with the atoms that move in each", "method": {"name": "lattice dynamics at Γ, starting from the crystal as relaxed in r²SCAN0", "program": "our DFT code", "run_in": "r²SCAN0", "as_run": ["Our DFT code calculated the vibrations at Γ by perturbation theory in r²SCAN0, for the relaxed crystal."], "in_general": "The harmonic frequencies at the zone centre of the primitive cell are calculated in the ground state's own method and magnetic order, for a metal or an insulator. They leave out the longitudinal shift, anharmonicity and the rest of the zone, so they can't show that a crystal is stable. Against 15 or more crystals' measurements, r²SCAN's and HSE06's highest frequency was typically 2 or 3% off, more if soft. Our DFT code gives the force constants, or VASP the forces on displaced atoms, from which our own scripts take them. The scripts impose the crystal's symmetry and the acoustic sum rule, and find the modes."}, "notes": ["Our DFT code calculated the vibrations at Γ by perturbation theory in r²SCAN0, for the relaxed crystal."], "structure": {"cell": {"a": 2.781, "c": 13.934}, "sites": [["Li", "3a", 0, 0, 0], ["Co", "3b", 0, 0, 0.5], ["O", "6c", 0, 0, 0.2393]], "relaxed_in": "r²SCAN0", "starting_structure": "a measured one from the Crystallography Open Database"}, "values": {"lowest_optical_vibration_at_Γ_in_cm⁻¹": 252, "highest_vibration_at_Γ_without_the_longitudinal_shift_in_cm⁻¹": 656}, "notes_on_the_results": {"notes": ["Optical vibrations at Γ in cm⁻¹, each with the element that has the largest share of its kinetic energy: 252 (×2, 93% Li), 430 (87% Li), 538 (×2, 100% O), 584 (×2, 66% O), 652 (100% O), 656 (55% O). In a polar crystal these are the transverse frequencies.", "Each element's frequency in cm⁻¹, if one of its atoms moved in every primitive cell, all in step, with the other atoms held, as a root mean square over sites and directions: Li 319, Co 371 and O 534. That leaves out the forces between an atom and its own copies, the nearest 2.8 Å away, so an atom that moved alone could be far faster. The root mean square of all the frequencies at Γ, with the three acoustic ones as zero, is 450 cm⁻¹."]}, "run_times": {"this_calculation": ["Our DFT code, r²SCAN0 DFPT Γ-point phonons with their ground state (4 atoms, 500 k-points): 92 s on 16 vCPUs (Intel Xeon)."]}}